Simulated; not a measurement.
{"formula": "CaBi2Se4", "space_group": "Cmcm", "property": "relaxed structure and formation energy", "method": {"name": "r²SCAN+rVV10", "program": "dft"}, "notes": ["A learned potential took the relaxation's first steps, and DFT finished it. No distortion of lower symmetry was looked for, except any that an order of spins or orbitals brings, so the crystal may be unstable against one.", "The values with spin–orbit coupling rest on a further run, with no atom moved. All the others leave it out. In our tests on four compounds of Pb, formation energies lay 0.12 eV per atom below measured enthalpies on average without the coupling, and 0.03 below with it.", "The hull is built from a list of measured and predicted phases of these elements, in the same method. Most of those were relaxed by a learned potential and then loosely by DFT, which in a few left the potential's cell as it was.", "Without spin–orbit coupling, which lowers free atoms of Tl, Pb, Bi and Po, the cohesive energy is too high.", "A label such as Se1 counts that element's sites, in the structure's order.", "The formation energy is relative to fcc Ca, rhombohedral Bi and trigonal Se.", "Its two gaps alone don't show whether spin–orbit coupling has inverted the bands.", "Without spin–orbit coupling, the gap in r²SCAN+rVV10 of a compound of Pb, Bi or Po can be far wider than the real one, as it is in PbTe and Bi₂Te₃.", "With spin–orbit coupling a gap in r²SCAN+rVV10 is usually too narrow, unless the bands are inverted, so it needn't be nearer the real one than the gap without."], "caution": "Some of these results are doubtful; see the notes after them.", "values": {"formation_energy_eV_per_atom": -0.918, "energy_above_hull_meV_per_atom": 63, "cohesive_energy_eV_per_atom": 3.51, "band_gap_eV": 1.06, "gap_is_direct": false, "least_direct_gap_eV": 1.11, "density_g_per_cm3": 6.53, "volume_Å3_per_atom": 28.12, "magnetic_order": "none", "formation_energy_with_spin_orbit_eV_per_atom": -0.835, "band_gap_with_spin_orbit_eV": 0.22, "least_direct_gap_with_spin_orbit_eV": 0.22, "dimensions_of_bonding": 3, "is_polar": false, "nearest_neighbours_Å": {"Bi–Se": 2.84, "Ca–Se": 2.89}, "neighbours": {"Ca": "8 Se (2 at 2.89, 4 at 3.11 and 2 at 3.86 Å)", "Bi": "6 Se at 2.84 to 3.00 Å [BiSe₆ octahedron, angles 86 to 97°]", "Se1": "4 Bi at 2.94 Å and 2 Ca at 3.86 Å", "Se2": "2 Bi at 2.84 Å and 2 Ca at 2.89 Å", "Se3": "3 Bi (2 at 2.91 and 1 at 3.00 Å) and 2 Ca at 3.11 Å"}, "lowest_mixture_of_other_formulas": [{"formula": "Bi2Se3", "space_group": "R-3m", "share_of_atoms": 0.714, "formation_energy_eV_per_atom": -0.439, "structure_is_from": "the Materials Project"}, {"formula": "CaSe", "space_group": "Fm-3m", "share_of_atoms": 0.286, "formation_energy_eV_per_atom": -2.337, "structure_is_from": "the Materials Project"}], "energy_above_that_mixture_meV_per_atom": 63}, "structure": {"cell": {"a": 4.1, "b": 13.604, "c": 14.118}, "sites": [["Ca", "4c", 0, 0.1145, 0.25], ["Bi", "8f", 0, 0.3654, 0.0734], ["Se", "4a", 0, 0, 0], ["Se", "4c", 0, 0.4649, 0.25], ["Se", "8f", 0, 0.2778, 0.6214]], "relaxed_in": "r²SCAN+rVV10", "before_relaxation": {"source": "a calculated one from the Alexandria database", "space_group": "Cmcm", "cell": {"a": 4.15, "b": 13.766, "c": 14.273}, "sites": [["Ca", "4c", 0, 0.1138, 0.25], ["Bi", "8f", 0, 0.3657, 0.0733], ["Se", "4a", 0, 0, 0], ["Se", "4c", 0, 0.4662, 0.25], ["Se", "8f", 0, 0.2775, 0.6205]]}}, "notes_on_the_results": {"notes": ["Through its 8 Se, Ca shares faces with 2 Ca, edges with 10 Bi, and corners with 2 Ca and 4 Bi. Through its 6 Se, Bi shares edges with 5 Ca and 5 Bi, and corners with 2 Ca and 3 Bi (Bi–Se–Bi 123 to 180°).", "Another structure of this formula, one from Alexandria in space group R-3m, lies 44 meV per atom below the crystal. That structure has a formation energy of −0.962 eV per atom and 28.5 Å³ per atom, and is listed with 7 atoms in its primitive cell. On its own mesh of k-points, that structure's gap is 1.1 eV in r²SCAN+rVV10.", "No moments survive from a start with parallel spins.", "The band gap is indirect, from Γ to the zone-boundary point k = (0, 1, 0). The least direct gap lies at the zone-boundary point k = (0, 1, 0). Here k is in the reciprocal axes of the conventional cell."], "on_the_method": {"known_error": "On compounds with a large volume per atom in our tests, it missed measured formation enthalpies by 0.06 eV per atom and volumes by 1.7% on average. Its competing phases and elements may have used any of our builds. Put on one zero, their energies agreed within 0.13 meV per atom in nine of ten, but about one magnetic run in fifty ended in another state."}}, "run_times": {"relaxation_and_ground_state": ["The learned potential PET-MAD, first guess at the structure, which DFT may not use (14 atoms): 18 s on 4 vCPUs (AMD EPYC).", "r²SCAN+rVV10 single point, 3 runs (14 atoms): from 12 s (20 k-points) to 27 s (96 k-points) on 4 vCPUs, summing to 61 s.", "r²SCAN+rVV10 relaxation (14 atoms, 24 k-points, 6 steps): 6 s on 16 vCPUs (AMD EPYC).", "r²SCAN+rVV10 single point with band energies, 2 runs (14 atoms, 24 k-points): 7 s (bands at 60 k-points) and 7 s (bands at 24 k-points) on 16 vCPUs (AMD EPYC).", "r²SCAN+rVV10 single point with band energies (14 atoms, 24 k-points, bands at 14 k-points): 35 s on 4 vCPUs (Intel Xeon).", "r²SCAN+rVV10+SOC single point with band energies, 2 runs (14 atoms, 20 k-points): 9 s (bands at 8 k-points) and 27 s (with a search for the band edges over many further k-points) on 16 vCPUs.", "Together these used 23 vCPU-minutes."]}}